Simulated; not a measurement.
{"material": "amorphous Fe₆₉Hf₁₇B₁₄", "nominal_atomic_percent": {"B": 14.0, "Fe": 69.0, "Hf": 17.0}, "how_its_cells_were_made": "The learned potential PET-OMat-S 1.0 cooled 4 melts of about 100 atoms (starting temperature 3700 to 4000 K) at 100 to 110 K/ps, with its pressure corrected to DFT's, to 45% of their starting temperature, and then to 300 K in a few ps. VASP, in r²SCAN at one k-point, with collinear spin from a ferromagnetic start, then relaxed each glass's atoms and volume at 0 K. So fast a quench leaves more disorder than a real glass has, and the composition may really crystallise or unmix.", "cell": "Number 2 of 3. One cell's values scatter about the glass's.", "atoms_in_the_cell": {"B": 14, "Fe": 69, "Hf": 17}, "structure": {"method": "A learned potential's quench, relaxed in r²SCAN by VASP.", "cubic_cell_side_angstrom": 10.777, "positions_angstrom": {"B": [[5.42, 8.76, 4.18], [0.39, 9.64, 6.08], [4.62, 6.14, 6.55], [6.83, 4.64, 4.83], [2.99, 10.73, 3.85], [0.2, 3.72, 10.2], [8.72, 7.87, 6.32], [7.52, 6.07, 1.61], [6.88, 2.52, 9.55], [0.71, 3.54, 6.9], [2.28, 4.48, 6.6], [0.28, 0.96, 3.31], [10.38, 4.2, 3.61], [7.43, 1.49, 10.77]], "Fe": [[4.47, 8.4, 6.53], [8.47, 4.84, 3.15], [6.78, 7.43, 2.95], [0.17, 7.57, 0.82], [6.14, 0.8, 1.5], [10.06, 3.53, 1.46], [5.75, 6.48, 0.38], [10.51, 6.14, 4.63], [0.45, 5.47, 2.24], [7.89, 10.26, 0.22], [5.23, 2.15, 8.21], [6.08, 0.33, 9.57], [1.07, 1.88, 0.26], [10.57, 7.94, 7.12], [4.55, 10.12, 2.65], [1.84, 4.22, 0.58], [9.01, 9.87, 6.56], [5.12, 6.59, 8.52], [7.79, 4.05, 8.51], [10.15, 0.37, 10.2], [6.88, 7.6, 7.21], [7.98, 6.46, 5.0], [10.11, 4.25, 8.41], [6.56, 2.82, 6.34], [0.41, 2.15, 8.59], [9.4, 0.05, 4.15], [2.9, 6.1, 5.16], [6.3, 8.65, 9.44], [2.48, 10.39, 6.06], [0.05, 10.46, 7.99], [3.44, 5.52, 9.88], [4.16, 10.55, 7.96], [7.81, 0.91, 5.62], [1.57, 7.94, 5.63], [2.01, 0.46, 8.99], [9.17, 2.67, 10.21], [8.85, 1.32, 1.66], [2.43, 9.03, 1.72], [1.07, 9.98, 4.09], [1.87, 0.5, 2.09], [2.83, 6.54, 7.58], [1.74, 4.24, 8.66], [1.2, 7.58, 3.21], [7.13, 8.89, 5.3], [9.27, 7.14, 2.67], [1.06, 2.79, 2.71], [3.29, 2.86, 9.79], [7.31, 6.33, 9.34], [7.93, 7.98, 0.81], [5.25, 2.36, 0.08], [2.29, 1.72, 4.45], [1.91, 8.88, 7.84], [6.58, 10.15, 7.36], [6.03, 5.12, 2.92], [5.56, 6.69, 4.91], [1.17, 9.47, 10.37], [6.5, 5.18, 6.88], [5.61, 4.35, 9.49], [4.09, 4.42, 7.69], [3.36, 8.8, 4.36], [9.57, 2.36, 3.7], [4.36, 4.54, 1.1], [0.6, 5.68, 6.78], [2.65, 4.78, 2.97], [2.28, 6.61, 0.95], [1.24, 3.89, 4.89], [8.97, 6.17, 7.56], [5.7, 9.02, 0.93], [9.89, 8.52, 4.6]], "Hf": [[8.4, 1.22, 8.19], [0.06, 1.32, 5.89], [9.08, 3.98, 5.86], [3.73, 0.26, 0.13], [0.89, 6.65, 9.33], [7.16, 3.79, 0.88], [7.36, 9.95, 2.97], [9.32, 5.62, 0.07], [3.63, 8.22, 9.89], [3.89, 2.21, 2.44], [4.43, 3.95, 5.04], [5.04, 0.38, 5.23], [9.09, 8.67, 9.21], [6.95, 2.44, 3.65], [2.8, 2.12, 7.02], [4.16, 7.11, 2.59], [10.29, 9.75, 1.83]]}}, "density": {"method": "The volume that VASP's r²SCAN gave after the learned potential's quench.", "known_error": "Against 31 measured amorphous metals it was 3% high on average, and its root-mean-square error in a change was 9%.", "g_per_cm3": 9.34}}